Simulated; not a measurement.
{"formula": "ZrTaGa2", "space_group": "Pnma", "property": "electric field gradients and quadrupole couplings", "method": {"name": "r²SCAN", "program": "dft", "known_error": "In our tests on 74 crystals, 83 quadrupole couplings of various elements lay typically 10% from the measured ones, and within 25% four times in five, though small ones can be far off."}, "notes": ["The gradients are for atoms at rest. Vzz is the tensor's principal value of largest size. A coupling is the size of eQVzz/h, for the isotope's tabulated quadrupole moment Q (Stone, IAEA, INDC(NDS)-0833, 2021). A site's number counts its element's sites in the structure's order.", "Spin–orbit coupling is left out, which can move the gradients at and beside Ta. In our tests it moved some heavy elements' by next to nothing, and Bi's in Bi₂Se₃ by over half."], "caution": "Some of these results are doubtful; see the notes after them.", "structure": {"cell": {"a": 7.325, "b": 3.69, "c": 10.51}, "sites": [["Zr", "4c", 0.2285, 0.25, 0.1995], ["Ta", "4c", 0.4506, 0.25, 0.9061], ["Ga", "4c", 0.0703, 0.25, 0.843], ["Ga", "4c", 0.2951, 0.25, 0.4864]], "relaxed_in": "r²SCAN", "starting_structure": "a calculated one from the Alexandria database"}, "values": {"sites": {"Zr": {"Vzz_1e21_V_per_m2": 7.85, "asymmetry": 0.61, "isotope": "91Zr", "quadrupole_coupling_size_MHz": 33.4, "highest_NQR_line_MHz": 9.44}, "Ta": {"Vzz_1e21_V_per_m2": -10.7, "asymmetry": 0.54, "isotope": "181Ta", "quadrupole_coupling_size_MHz": 818, "highest_NQR_line_MHz": 170}, "Ga1": {"Vzz_1e21_V_per_m2": -5.46, "asymmetry": 0.04, "Vzz_axis": "towards a neighbouring Ta", "isotope": "69Ga", "quadrupole_coupling_size_MHz": 22.6, "highest_NQR_line_MHz": 11.3}, "Ga2": {"Vzz_1e21_V_per_m2": 2.82, "asymmetry": 1.0, "isotope": "69Ga", "quadrupole_coupling_size_MHz": 11.7, "highest_NQR_line_MHz": 6.72}}}, "ground_state": {"method": "r²SCAN", "program": "dft", "energy_above_hull_meV_per_atom": 94, "magnetic_order": "none"}, "notes_on_the_results": {"notes": ["By Löwdin's projections, Ga1's p orbital along the axis of Vzz holds 0.89 electrons, and the two across it 0.77 each on average; Ga2's p orbital along the axis of Vzz holds 0.76 electrons, and the two across it 0.80 each on average. These counts move charge from anions to cations, so they compare only between sites with like neighbours, and to about 0.03 electron. In our tests an imbalance of under 0.2 electron followed the gradient poorly.", "At Zr and Ta, a coarser mesh of k-points may change the gradient by up to a quarter, or by 0.04 × 10²¹ V/m² where it is small.", "Where the asymmetry is near 1, Vzz's sign and axis say little."]}, "run_times": {"this_property": ["r²SCAN single point with electric field gradients, 2 runs (16 atoms): 19 s (300 k-points) and 37 s (700 k-points) on 16 vCPUs (Intel Xeon).", "r²SCAN single point (16 atoms, 300 k-points): 15 s on 16 vCPUs (AMD EPYC).", "Together these used 19 vCPU-minutes."]}}